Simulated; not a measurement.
{"property": "segregation of a dopant, solute or vacancy to a planar fault", "host": "Al", "host_structure": "fcc", "fault": "coherent twin boundary on (1 1 1)", "guest": "Co on a site of Al", "series": ["Guests on sites of Al at the coherent twin boundary on (1 1 1) in fcc Al"], "definition": "A segregation energy is that of the cell with the guest at a site, less that with it at the reference, 9.2 Å from the fault's middle. A negative one means that the fault binds the guest.", "method": "r²SCAN, with plane waves and PAW, in a fixed periodic cell of 192 sites, in which the faults lie 19 Å apart and the guest 9.8 Å from its images. The learned potential PET-MAD, which knows no charge, relaxed 15 starts, with the guest or its neighbours pushed off each site. r²SCAN relaxed every atom, from each ideal site, keeping each start's symmetry. The plane waves faded out smoothly about a cutoff of 510 eV, with Gaussian smearing of 0.2 eV, and energies are taken to zero width. It was relaxed on 4×4×1 k-points, and its energy is on 10×10×2. The DFT code's search for lower electronic states ran on each final structure, on the coarser mesh, and included magnetic ones. PBEsol and RPBE repeated the main sites as single points on r²SCAN's structures, at 390 and 390 eV. The structures were scaled by 1.005 for PBEsol and 1.018 for RPBE, which brings the pure host to that functional's own volume. There is no spin–orbit coupling, and no vibration or temperature. Neighbours are listed out to 3.45 Å, or to 1.22 times the nearest one's distance if that is more.", "known_errors": "No segregation energy has been checked directly. The changes that they imply in an intrinsic fault's energy missed their check against four measured alloys of Cu and Ag, with 5 to 10% of solute: all fell, as measured, but the median error was 75% (8 mJ/m²), and the three of Cu fell too far. Wider or longer cells, or denser k-meshes, moved the energies of ten substitutional solutes in nonmagnetic elemental metals by 0.005 eV (5%) on average, and at most by 0.02. Larger cells weren't tried in compounds. A search with three times the starts and no symmetry changed one of 13 cases drawn at random, none of them an interstitial, by over 0.01 eV. That was Ni in TiN, by 0.06, which can leave its site in several directions. A metal's expansion is an estimate, corrected by the finer mesh's stress and a guessed stiffness, and can differ by 0.05 Å from its relaxed structure's.", "segregation_energy_on_the_site_nearest_the_fault's_middle_eV": {"r2SCAN": 0.033, "PBEsol": 0.038, "RPBE": 0.04}, "agreement": "The methods agree on the sign. They span 0.007, or 19% of their mean size.", "lowest_site_near_the_fault": {"height_ang": -4.63, "segregation_energy_eV": {"r2SCAN": -0.021, "PBEsol": -0.022, "RPBE": -0.021}}, "sites": [{"height_ang": 0.0, "segregation_energy_eV": {"r2SCAN": 0.033, "PBEsol": 0.038, "RPBE": 0.04}, "r2SCAN": {"without_the_guest": {"stacking": "hexagonal", "neighbours_ang": "6 Al at 2.825, 6 Al at 2.843"}, "neighbours_ang": "6 Al at 2.726, 6 Al at 2.732", "move_off_the_site_ang": 0.0, "segregation_on_the_coarser_mesh_eV": 0.001}}, {"height_ang": -2.33, "segregation_energy_eV": {"r2SCAN": 0.134, "PBEsol": 0.132, "RPBE": 0.127}, "r2SCAN": {"without_the_guest": {"stacking": "cubic", "neighbours_ang": "9 Al at 2.824, 3 Al at 2.843"}, "neighbours_ang": "3 Al at 2.659, 6 Al at 2.728, 3 Al at 2.807", "move_off_the_site_ang": 0.08, "segregation_on_the_coarser_mesh_eV": 0.092}}, {"height_ang": -4.63, "segregation_energy_eV": {"r2SCAN": -0.021, "PBEsol": -0.022, "RPBE": -0.021}, "r2SCAN": {"without_the_guest": {"stacking": "cubic", "neighbours_ang": "9 Al at 2.824, 3 Al at 2.829"}, "neighbours_ang": "3 Al at 2.702, 9 Al at 2.731", "move_off_the_site_ang": 0.02, "segregation_on_the_coarser_mesh_eV": -0.058}}, {"height_ang": -6.94, "segregation_energy_eV": {"r2SCAN": 0.012}, "r2SCAN": {"without_the_guest": {"stacking": "cubic", "neighbours_ang": "12 Al at 2.826"}, "neighbours_ang": "6 Al at 2.720, 6 Al at 2.730", "move_off_the_site_ang": 0.0, "segregation_on_the_coarser_mesh_eV": 0.003}}, {"height_ang": -9.25, "role": "the reference", "stands_at_eV": 0.0, "r2SCAN": {"without_the_guest": {"stacking": "cubic", "neighbours_ang": "12 Al at 2.826"}, "neighbours_ang": "6 Al at 2.719, 6 Al at 2.731", "move_off_the_site_ang": 0.0}}], "change_in_the_fault's_energy_for_each_percent_of_those_sites_mJ_per_m2": {"about": "It's an estimate for dilute guests spread at random, with no segregation. One part sums the energies on the 5 atomic planes of Al nearest the fault, and is uncertain by about 1.4, from the reference alone. The other is from the clean fault's energies in the DFT code under biaxial strains of ±2%, as each per cent changes the lattice by −0.219%, taken as alike along all axes.", "r2SCAN": 5.8, "its_parts": {"from_the_sites": 6.0, "from_the_lattice": -0.2}}, "relaxation_volume_at_the_reference_from_the_cell's_pressure_r2SCAN_ang3": -10.5, "clean_fault_r2SCAN": {"energy_mJ_per_m2": 64.0, "expansion_along_the_normal_ang": 0.02, "volume_for_each_site_ang3": 15.99}, "perfect_crystal_r2SCAN": {"space_group": "Fm-3m (225)", "unstrained_cell_to_which_the_indices_refer": {"a_ang": 3.995, "b_ang": 3.995, "c_ang": 3.995, "alpha": 90.0, "beta": 90.0, "gamma": 90.0}, "bulk_modulus_at_fixed_shape_and_sites_GPa": 92}, "structures_r2SCAN": {"about": "The atoms are those nearest the guest, in Å from it, with z along the fault's normal.", "cell_ang": [[8.475, -4.893, 0.0], [0.0, 9.786, 0.0], [0.0, 0.0, 37.007]], "at_a_height_of_0.0_ang": ["Co 0.000 0.000 0.000", "Al -1.365 0.788 -2.225", "Al -1.365 0.788 2.225", "Al 0.000 -1.576 -2.225", "Al 0.000 -1.576 2.225", "Al 1.365 0.788 -2.225", "Al 1.365 0.788 2.225", "Al 1.350 2.375 0.000", "Al 2.732 -0.019 0.000", "Al -1.382 -2.357 0.000", "Al 1.382 -2.357 0.000", "Al -2.732 -0.019 0.000", "Al -1.350 2.375 0.000", "Al -2.853 -1.647 -2.315", "Al -2.853 -1.647 2.315", "Al 2.853 -1.647 -2.315", "Al 2.853 -1.647 2.315", "Al 0.000 3.294 -2.315", "Al 0.000 3.294 2.315", "Al -1.407 -0.812 -4.570", "Al -1.407 -0.812 4.570", "Al 0.000 1.625 -4.570", "Al 0.000 1.625 4.570", "Al 1.407 -0.812 -4.570", "Al 1.407 -0.812 4.570", "Al 4.206 0.799 -2.291", "Al 4.206 0.799 2.291", "Al -2.795 3.243 -2.291", "Al -2.795 3.243 2.291", "Al -1.411 -4.042 -2.291"], "at_the_reference": ["Co 0.000 0.000 0.000", "Al 1.364 0.787 -2.216", "Al -1.364 -0.787 2.216", "Al 1.364 -0.787 2.216", "Al 0.000 -1.575 -2.216", "Al 0.000 1.575 2.216", "Al -1.364 0.787 -2.216", "Al 1.366 2.366 0.000", "Al 2.731 0.000 0.000", "Al -1.366 -2.366 0.000", "Al 1.366 -2.366 0.000", "Al -2.731 0.000 0.000", "Al -1.366 2.366 0.000", "Al 2.850 1.646 2.296", "Al -2.850 -1.646 -2.296", "Al 0.000 -3.291 2.296", "Al 2.850 -1.646 -2.296", "Al -2.850 1.646 2.296", "Al 0.000 3.291 -2.296", "Al 1.409 0.813 4.561", "Al -1.409 -0.813 -4.561", "Al 0.000 -1.627 4.561", "Al 1.409 -0.813 -4.561", "Al -1.409 0.813 4.561", "Al 0.000 1.627 -4.561", "Al -4.207 -0.801 2.279", "Al 2.797 3.243 -2.279", "Al -2.797 -3.243 2.279", "Al 4.207 0.801 -2.279", "Al -1.410 -4.044 -2.279"]}, "run_times": ["r²SCAN relaxation of the perfect crystal, in the DFT code (1 atoms): 9 s on 8 vCPUs (AMD EPYC).", "r²SCAN relaxation of a fault, with single points of it and of the perfect crystal, in the DFT code (16 atoms): 51 s on 16 vCPUs (AMD EPYC).", "a search of a guest's sites and forms on the learned potential PET-MAD (192 atoms): 65 s on 16 vCPUs (Intel Xeon).", "r²SCAN runs of the wide cell without a guest, in the DFT code, 2 runs (192 atoms): 69 to 106 s each on 16 vCPUs (AMD EPYC, AMD EPYC 9755).", "r²SCAN relaxation and single point of a guest at one site, in the DFT code (192 atoms): 2,813 s on 32 vCPUs (AMD EPYC 9755).", "r²SCAN relaxation and single point of a guest at one site, in the DFT code, 5 runs (192 atoms): 776 to 2,195 s each on 16 vCPUs (Intel Xeon, Intel Xeon 6975P-C).", "PBEsol search for the perfect crystal's volume, in the DFT code (1 atoms): 4 s on 8 vCPUs (AMD EPYC).", "PBEsol single points on r²SCAN's structures, in the DFT code, 4 runs (192 atoms): 208 to 663 s each on 16 vCPUs (AMD EPYC, Intel Xeon).", "RPBE search for the perfect crystal's volume, in the DFT code (1 atoms): 5 s on 8 vCPUs (AMD EPYC).", "RPBE single points on r²SCAN's structures, in the DFT code, 4 runs (192 atoms): 215 to 373 s each on 16 vCPUs (AMD EPYC 9755, Intel Xeon)."]}